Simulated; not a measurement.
{"material": "amorphous Ta₆₅Al₃₅ oxide", "nominal_atomic_percent": {"Al": 11.11, "O": 68.25, "Ta": 20.63}, "how_its_cells_were_made": "The learned potential PET-MAD-S 1.6 cooled 6 melts of about 101 atoms (starting temperature 4200 to 4400 K) at 93 to 98 K/ps, with its pressure corrected to DFT's, to 45% of their starting temperature, and then to 300 K in a few ps. VASP, in r²SCAN+rVV10 without spin, then relaxed each glass's atoms and volume at 0 K. Springs kept the hot anions from pairing. So fast a quench leaves more disorder than a real glass has, and the composition may really crystallise or unmix.", "cell": "Number 2 of 6. One cell's values scatter about the glass's.", "atoms_in_the_cell": {"Al": 11, "O": 69, "Ta": 21}, "structure": {"method": "A learned potential's quench, last relaxed in r²SCAN+rVV10 by our DFT code.", "cubic_cell_side_angstrom": 11.085, "positions_angstrom": {"Al": [[4.17, 10.03, 9.66], [2.32, 10.05, 5.08], [10.15, 1.59, 6.35], [1.64, 8.51, 9.43], [1.79, 3.35, 7.11], [6.55, 8.27, 9.12], [0.54, 7.45, 4.82], [8.68, 2.96, 3.64], [0.2, 5.79, 7.57], [4.83, 8.72, 6.71], [9.3, 11.06, 4.39]], "O": [[10.51, 10.95, 5.84], [8.2, 8.02, 9.52], [8.18, 2.86, 10.8], [7.95, 10.35, 5.44], [10.68, 0.1, 0.22], [2.34, 7.61, 1.64], [10.85, 2.9, 10.89], [7.95, 5.27, 1.18], [4.03, 7.08, 6.8], [7.05, 2.48, 3.17], [1.23, 0.98, 9.14], [6.68, 9.68, 2.84], [1.03, 9.64, 8.19], [2.45, 2.68, 0.05], [2.56, 4.98, 1.82], [4.44, 9.77, 1.57], [6.66, 7.81, 0.75], [9.25, 9.35, 3.51], [8.7, 1.37, 7.31], [1.98, 0.41, 1.15], [5.46, 3.12, 0.35], [3.84, 4.94, 10.26], [2.26, 4.05, 5.57], [5.61, 6.81, 9.03], [9.77, 5.0, 7.11], [0.41, 2.39, 6.95], [4.93, 2.89, 5.2], [9.32, 1.8, 4.79], [9.39, 5.44, 9.99], [8.49, 4.48, 4.53], [9.58, 3.37, 2.21], [3.74, 9.75, 7.95], [10.92, 5.48, 0.94], [0.56, 9.3, 1.84], [1.57, 4.81, 8.1], [2.78, 9.94, 3.37], [4.21, 5.41, 4.33], [5.65, 9.36, 10.22], [8.25, 10.05, 0.59], [10.69, 7.36, 8.29], [4.89, 7.66, 2.88], [9.12, 9.87, 7.83], [9.69, 7.91, 0.9], [9.68, 0.49, 2.7], [1.02, 9.01, 5.43], [10.97, 6.98, 3.29], [5.03, 0.31, 3.87], [1.02, 6.39, 6.13], [0.54, 7.8, 10.59], [2.32, 6.93, 4.22], [5.93, 1.08, 6.88], [6.33, 9.22, 7.63], [4.0, 2.75, 2.43], [5.78, 2.78, 8.93], [2.69, 7.23, 9.02], [2.33, 0.3, 6.14], [7.62, 7.11, 3.4], [9.85, 8.06, 5.68], [6.14, 0.62, 0.7], [5.06, 5.41, 1.76], [3.25, 2.3, 7.55], [4.19, 4.67, 7.27], [2.72, 9.46, 10.55], [3.93, 0.63, 9.45], [7.1, 0.46, 9.27], [6.81, 4.01, 6.86], [6.05, 8.65, 5.09], [3.89, 9.36, 5.37], [7.67, 6.89, 6.06]], "Ta": [[3.51, 6.31, 2.78], [8.17, 5.11, 6.2], [2.67, 0.46, 7.98], [6.6, 1.99, 10.46], [3.72, 3.81, 0.76], [6.42, 9.86, 0.95], [5.28, 2.12, 3.58], [0.35, 7.16, 1.52], [0.93, 1.45, 10.9], [7.46, 0.03, 7.47], [2.47, 9.74, 1.46], [2.97, 5.74, 5.73], [9.85, 10.12, 1.59], [3.99, 5.98, 8.72], [6.72, 6.41, 1.9], [7.99, 8.42, 4.76], [5.23, 2.89, 7.14], [9.75, 7.22, 10.04], [10.63, 9.33, 6.96], [4.89, 9.47, 3.68], [9.51, 4.1, 0.54]]}}, "density": {"method": "The volume that VASP's r²SCAN+rVV10 gave after the learned potential's quench.", "known_error": "It was 4% from the measured density (root mean square) in 45 oxide glasses and dense films.", "g_per_cm3": 6.34}, "thermal_conductivity": {"method": "Calculated by the harmonic theory of Allen and Feldman, in r²SCAN+rVV10 without spin, by our plane-wave PAW DFT code. That relaxed the cell's atoms again at its volume, to 0.003 eV/Å, and found its force constants by perturbation theory, at 500 eV and Γ. They were interpolated to 4×4×4 wavevectors, with the long-ranged forces of the Born charges. A mode's diffusivity sums its couplings to the others by the heat flux, and we gave that sum's delta function a Gaussian's standard deviation of 1.2 meV, which is four spacings of the lower half of the modes. The modes have Bose–Einstein statistics, and the structure is frozen at every temperature. Anharmonicity, the long free paths of sound waves, any electrons' heat and a film's interfaces are left out.", "known_error": "It usually reads low, and it failed its check on films. For about 55 bulk oxide glasses at room temperature, it gave a median 0.8 of the measured value, and 0.65 to 1.1 for eight in ten. About a quarter of those were measured as diffusivities, which we multiplied by our own heat capacities. For 19 oxide and nitride films the median was 0.8 too, but that range was 0.5 to 1.6, and it predicted the changes between one laboratory's films no better than assuming none. In–Zn and In–Ga–Zn oxides read 0.45 to 0.75, and no oxide of Hf or Zr could be checked. Other temperatures are nearly unchecked, and the cold values can be much lower still, as Si₃N₄'s was at 100 K.", "cautions": ["Some of these results are doubtful; see the notes after them."], "at_300_k_w_per_m_k": 0.741, "along_x_y_and_z_at_300_k_w_per_m_k": [0.736, 0.765, 0.723], "by_temperature_w_per_m_k": {"100 K": 0.392, "150 K": 0.528, "200 K": 0.623, "250 K": 0.691, "300 K": 0.741, "400 K": 0.807, "500 K": 0.846, "600 K": 0.87}, "notes_on_the_results": {"cautions": ["In this cell, some interpolated modes away from Γ are imaginary, and are left out."]}}, "dielectric_response": {"method": "Perturbation theory in r²SCAN+rVV10 by our DFT code, on a shifted 2×2×2 mesh, with the ions' part from the harmonic modes at Γ. One soft mode can dominate that part in a cell.", "known_error": "These weren't themselves checked against measurements. In 356 oxide cells both constants were a median 2% above those of a method in VASP, whose static constant erred by about 25% against measured oxides. That one was 1.6 to 1.8 times too high for five of nine films with much La or Zr, and only 0.4 to 0.6 of the four highest measured constants, those of Nb₂O₅, SrTa₂O₆, LaLuO₃ and a bismuth borate.", "electronic_dielectric_constant": 3.79, "static_dielectric_constant": 16.5, "mean_born_charges_e": {"Al": 3.09, "O": -2.31, "Ta": 5.96}}, "run_times": ["r²SCAN+rVV10 relaxation, perturbation theory with a field and Allen–Feldman sums in our DFT code (101 atoms): 486 s on 16 vCPUs (AMD EPYC)."]}